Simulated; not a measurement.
{"formula": "Ba2Sr5B4S13", "space_group": "C2/c", "property": "band gap", "method": {"name": "HSE06, without phonons or spin–orbit coupling, but for the values that name the coupling", "program": "dft", "known_error": "In our tests on 150 semiconductors to which it gave 1 to 4 eV, HSE06 missed the measured gap by 0.3 eV on average, and was up to about 1 eV too narrow in ionic ones."}, "notes": ["HSE06's band edges were sought on its k-mesh, at points where the ground state's bands lie at or near their edges, and where its own levels pointed to a narrower gap. So a place that symmetry doesn't fix is usually taken from those bands, and is only rough.", "Coordinates of k are in the reciprocal axes of the conventional cell."], "values": {"band_gap_eV": 3.5, "gap_type": "indirect, but nearly direct", "valence_top_at": "Γ", "conduction_bottom_at": "near k = (0, 0, 0.25)", "least_direct_gap_eV": 3.51, "least_direct_gap_at": "near k = (0, 0, 0.17)", "band_gap_with_spin_orbit_eV": 3.49}, "structure": {"cell": {"a": 9.906, "b": 23.454, "c": 9.888, "beta": 90.11}, "sites": [["Ba", "4e", 0, 0.0089, 0.25], ["Ba", "4e", 0, 0.3297, 0.25], ["Sr", "4e", 0, 0.5018, 0.25], ["Sr", "8f", 0.1071, 0.1715, 0.9754], ["Sr", "8f", 0.2259, 0.3273, 0.6432], ["B", "8f", 0.0981, 0.3831, 0.9275], ["B", "8f", 0.1785, 0.1151, 0.6508], ["S", "4e", 0, 0.1997, 0.25], ["S", "8f", 0.0494, 0.4186, 0.5058], ["S", "8f", 0.0947, 0.0777, 0.5141], ["S", "8f", 0.1023, 0.3044, 0.9321], ["S", "8f", 0.1811, 0.194, 0.6486], ["S", "8f", 0.2333, 0.4213, 0.8442], ["S", "8f", 0.2471, 0.0799, 0.7983]], "relaxed_in": "r²SCAN", "starting_structure": "a calculated one from the Materials Project"}, "ground_state": {"method": "r²SCAN", "program": "dft", "energy_above_hull_meV_per_atom": 0, "band_gap_eV": 2.87, "magnetic_order": "none"}, "notes_on_the_results": {"notes": ["At their nearest, the two edges' k-points lie 0.16 Å⁻¹ apart.", "The gap with spin–orbit coupling is HSE06's, less the 0.01 eV that the coupling takes from the gap in r²SCAN on this structure."]}, "run_times": {"this_property": ["HSE06 single point with band energies (48 atoms, 6 k-points, bands at 7 k-points): 63 s on 32 vCPUs (AMD EPYC).", "r²SCAN+SOC single point with band energies (48 atoms, 12 k-points, with a search for the band edges over many further k-points): 65 s on 16 vCPUs (AMD EPYC).", "Together these used 51 vCPU-minutes.", "Of these, the runs added for a study of the band edges with spin–orbit coupling (methods run: r²SCAN+SOC) used 17 vCPU-minutes.", "A calculation may also rest on runs that weren't added for it."]}}